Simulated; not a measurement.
{"formula": "TaCrPt14", "space_group": "P4/mmm", "property": "relaxed structure and formation energy", "method": {"name": "r²SCAN", "program": "our DFT code", "known_error": "On magnetic metals in our tests, it missed measured formation enthalpies by 0.08 eV per atom and volumes by 2% on average. Its competing phases and elements may have used any of our builds. Put on one zero, their energies agreed within 0.13 meV per atom in nine of ten, but about one magnetic run in fifty ended in another state."}, "notes": ["A learned potential took the relaxation's first steps, and DFT finished it. No distortion of lower symmetry was looked for, except any that an order of spins or orbitals brings, so the crystal may be unstable against one.", "The values with spin–orbit coupling rest on a further run, with no atom moved and the spins started along c. All the others leave it out. In our tests on six compounds, our DFT code and VASP differed by 0.01 eV per atom on average in the coupling's effect on the formation energy.", "The hull is built from a list of measured and predicted phases of these elements, in the same method. Most of those were relaxed by a learned potential and then loosely by DFT, which in a few left the potential's cell as it was.", "In our tests the cohesive energies of 22 transition metals missed by 0.4 eV per atom on average, and a compound carries its elements' errors in proportion.", "The states at the Fermi level are averaged over about 0.1 eV.", "A label such as Pt1 counts that element's sites, in the structure's order.", "The formation energy is relative to bcc Ta, antiferromagnetic bcc Cr and fcc Pt.", "Our list of phases has no other structure of this formula, so none was compared.", "r²SCAN puts the magnetic metals Cr, Fe and Co too low in energy beside many of their compounds, so one that has been made can seem unstable, most of all where that element is among its competing phases. In our tests, the formation energies of CoSb, Co₂P, Zr₂Co, HfCo₂, FeGe, FeSi and Cr₃Si lay about 0.1 to 0.2 eV per atom above measured ones, but those of Pt's alloys with Cr or Fe (CrPt₃, FePt, FePt₃ and Fe₃Pt) lay about as far below.", "r²SCAN can give a metal moments that are too large, or that the real one lacks, and can choose the wrong order."], "caution": "Some of these results are doubtful; see the notes after them.", "structure": {"cell": {"a": 5.559, "c": 7.899}, "sites": [["Ta", "1a", 0, 0, 0], ["Cr", "1c", 0.5, 0.5, 0], ["Pt", "1b", 0, 0, 0.5], ["Pt", "1d", 0.5, 0.5, 0.5], ["Pt", "2e", 0, 0.5, 0.5], ["Pt", "2f", 0, 0.5, 0], ["Pt", "8r", 0.2506, 0.2506, 0.2419]], "relaxed_in": "r²SCAN", "before_relaxation": {"source": "a calculated one from the Alexandria database", "space_group": "P4/mmm", "cell": {"a": 5.624, "c": 7.876}, "sites": [["Ta", "1a", 0, 0, 0], ["Cr", "1c", 0.5, 0.5, 0], ["Pt", "1b", 0, 0, 0.5], ["Pt", "1d", 0.5, 0.5, 0.5], ["Pt", "2e", 0, 0.5, 0.5], ["Pt", "2f", 0, 0.5, 0], ["Pt", "8r", 0.2509, 0.2509, 0.2424]]}}, "values": {"formation_energy_eV_per_atom": -0.311, "energy_above_hull_meV_per_atom": 31, "cohesive_energy_eV_per_atom": 6.0, "band_gap_eV": 0.0, "states_at_fermi_level_per_eV_per_atom": 0.97, "unenhanced_sommerfeld_coefficient_mJ_per_K2_per_mol_of_atoms": 2.28, "density_g_per_cm3": 20.16, "volume_Å3_per_atom": 15.26, "magnetic_order": "antiferromagnetic", "kind_of_order_is_decided_in_this_method": false, "net_moment_μB_per_formula_unit": 0.0, "formation_energy_with_spin_orbit_eV_per_atom": -0.297, "band_gap_with_spin_orbit_eV": 0.0, "states_at_fermi_level_with_spin_orbit_per_eV_per_atom": 0.96, "dimensions_of_bonding": 3, "is_polar": false, "nearest_neighbours_Å": {"Cr–Pt": 2.74, "Pt–Pt": 2.74, "Ta–Pt": 2.74}, "neighbours": {"Ta": "12 Pt (8 at 2.74 and 4 at 2.78 Å) [cuboctahedron]", "Cr": "12 Pt (8 at 2.74 and 4 at 2.78 Å) [cuboctahedron]", "Pt1, Pt2 and Pt3": "12 Pt at 2.78 to 2.84 Å [cuboctahedron]", "Pt4": "8 Pt at 2.74 Å, 2 Ta at 2.78 Å and 2 Cr at 2.78 Å [cuboctahedron]", "Pt5": "1 Cr at 2.74 Å, 10 Pt at 2.74 to 2.84 Å and 1 Ta at 2.74 Å [cuboctahedron]"}, "shortest_distances_of_other_pairs_Å": {"Ta–Cr": 3.93}, "lowest_mixture_of_other_formulas": [{"formula": "TaPt8", "space_group": "I4/mmm", "share_of_atoms": 0.562, "formation_energy_eV_per_atom": -0.445, "structure_is_by_analogy": true}, {"formula": "CrPt5", "space_group": "Cmmm", "share_of_atoms": 0.25, "formation_energy_eV_per_atom": -0.239, "structure_is_from": "Alexandria"}, {"formula": "CrPt8", "space_group": "I4/mmm", "share_of_atoms": 0.188, "formation_energy_eV_per_atom": -0.17, "structure_is_by_analogy": true}], "energy_above_that_mixture_meV_per_atom": 31}, "notes_on_the_results": {"notes": ["The magnetic order is undecided, since the lowest states are too close to rank with confidence."]}, "run_times": {"relaxation_and_ground_state": ["The learned potential PET-OMat, first guess at the structure, which DFT may not use (16 atoms): 9 s on 4 vCPUs (Intel Xeon).", "Our DFT code, r²SCAN single point, 3 runs (16 atoms, spin-polarised): from 25 s (36 k-points) to 52 s (192 k-points, light settings) on 4 vCPUs (Intel Xeon), summing to 2.0 min.", "Our DFT code, r²SCAN single point, 9 runs (spin-polarised): from 7 s (16 atoms, 256 k-points, light settings) to 51 s (32 atoms, 96 k-points, light settings) on 16 vCPUs, summing to 4.3 min.", "Our DFT code, r²SCAN relaxation, 4 runs (spin-polarised): from 25 s (16 atoms, 150 k-points, 5 steps) to 1.9 min (32 atoms, 432 k-points, 4 steps) on 16 vCPUs (Intel Xeon), summing to 4.1 min.", "Our DFT code, r²SCAN single point with band energies (32 atoms, 432 k-points, bands at 61 k-points, spin-polarised): 2.2 min on 16 vCPUs (Intel Xeon).", "Our DFT code, r²SCAN single point with density of states (32 atoms, 75 k-points, 600-point k-mesh for the density of states, spin-polarised): 71 s on 16 vCPUs (Intel Xeon).", "Our DFT code, r²SCAN+SOC single point with density of states (32 atoms, 75 k-points, 600-point k-mesh for the density of states): 6.4 min on 16 vCPUs (Intel Xeon).", "Together these used 5.0 vCPU-hours."]}}